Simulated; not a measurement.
{"formula": "Ca5Al2", "space_group": "R-3m", "property": "Bader charges", "method": {"name": "r²SCAN, with Bader's analysis of the density", "program": "our DFT code", "known_error": "In our tests on over 100 crystals, our DFT code's and VASP's mean charges of an element differed by 0.01 e in the median, and by about 0.3 e at most, in perchlorates, where our DFT code's match a calculation with all the electrons."}, "notes": ["Sites are numbered by element in the order of the structure's list, and are given only where an element's atoms differ by 0.05 e or more.", "A Bader charge is not an oxidation state: in a salt it's usually smaller, and in an alloy it also counts how the atoms share the space.", "Our own script averages the atoms' charges, and gives any maximum of the density on a bond between two like atoms of a non-metal or metalloid to those atoms.", "Electrons between the atoms, as in an electride, count as an atom's unless the density has a maximum there."], "values": {"mean_charges_e": {"Ca": 1.21, "Al": -3.04}, "charges_of_unlike_sites_e": {"Ca1": 1.17, "Ca2": 1.22, "Ca3": 1.23}, "mean_basin_volumes_Å3": {"Ca": 18.6, "Al": 66.0}}, "structure": {"cell": {"a": 5.457, "c": 26.195}, "sites": [["Ca", "3a", 0, 0, 0], ["Ca", "6c", 0, 0, 0.1342], ["Ca", "6c", 0, 0, 0.3902], ["Al", "6c", 0, 0, 0.2588]], "relaxed_in": "r²SCAN", "starting_structure": "a calculated one from the Open Quantum Materials Database"}, "ground_state": {"method": "r²SCAN", "program": "our DFT code", "energy_above_hull_meV_per_atom": 26, "magnetic_order": "none"}, "notes_on_the_results": {"notes": ["The remaining notes are on the crystal's structure and ground state.", "The crystal's relaxation began in space group C2/c with 14 atoms in the primitive cell, and ended within 0.03 Å of the higher symmetry of space group R-3m."]}, "run_times": {"this_property": ["Our DFT code, r²SCAN single point with Bader charges (7 atoms, 500 k-points): 9 s on 4 vCPUs (Intel Xeon)."]}}